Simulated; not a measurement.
{"formula": "InS", "space_group": "P6_3/mmc", "property": "band gap", "method": {"name": "HSE06, without phonons or spin–orbit coupling, but for the values that name the coupling", "program": "dft", "known_error": "In our tests on 150 semiconductors to which it gave 1 to 4 eV, HSE06 missed the measured gap by 0.3 eV on average, and was up to about 1 eV too narrow in ionic ones."}, "structure": {"cell": {"a": 3.869, "c": 16.212}, "sites": [["In", "4e", 0, 0, 0.164], ["S", "4f", "1/3", "2/3", 0.0917]], "relaxed_in": "r²SCAN+rVV10", "starting_structure": "a calculated one from the Alexandria database"}, "values": {"band_gap_eV": 1.63, "gap_type": "direct", "valence_top_at": "Γ", "conduction_bottom_at": "Γ", "least_direct_gap_eV": 1.63, "band_gap_with_spin_orbit_eV": 1.63}, "measured": ["Measured on InS (orthorhombic, Pnnm): band gap 2.11 eV (single crystal, 10 K, optical absorption).", "Measured on InS (β, orthorhombic, Pnnm): band gap 2.07 eV (indirect).", "Measured on InS (orthorhombic, Pnnm): band gap 1.9 eV.", "Measured on InS (β, orthorhombic): smallest direct gap 2.58 eV.", "Measured on InS (orthorhombic, Pnnm): smallest direct gap 2.58 eV (single crystal, 10 K, optical absorption)."], "ground_state": {"method": "r²SCAN+rVV10", "program": "dft", "energy_above_hull_meV_per_atom": 15, "band_gap_eV": 1.17, "magnetic_order": "none"}, "notes_on_the_results": {"notes": ["Spin–orbit coupling doesn't change the gap in r²SCAN on this structure, and so is taken not to change HSE06's.", "The remaining notes are on the crystal's structure and ground state.", "The crystal lies 15 meV per atom above another structure of this formula, a measured one (COD 1540925) in space group Pnnm."]}, "run_times": {"this_property": ["HSE06 single point with band energies (8 atoms, 98 k-points, bands at 2 k-points): 51 s on 16 vCPUs (Intel Xeon).", "r²SCAN single point, 2 runs (8 atoms): 6 s (72 k-points) and 8 s (300 k-points) on 4 vCPUs (AMD EPYC).", "r²SCAN single point with band energies, 2 runs (8 atoms, 72 k-points): 6 s (bands at 3 k-points) and 10 s (bands at 56 k-points) on 4 vCPUs (AMD EPYC).", "r²SCAN+SOC single point with band energies (8 atoms, 72 k-points, with a search for the band edges over many further k-points): 7 s on 16 vCPUs (AMD EPYC).", "Together these used 17 vCPU-minutes.", "Of these, the runs added for a study of the band edges with spin–orbit coupling (methods run: r²SCAN, r²SCAN+SOC) used 3.9 vCPU-minutes.", "A calculation may also rest on runs that weren't added for it."]}}